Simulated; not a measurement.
{"material": "an amorphous solid of 31.2% In₂O₃, 31.2% Ga₂O₃, 37.5% ZnO by moles", "nominal_atomic_percent": {"Ga": 16.13, "In": 16.13, "O": 58.06, "Zn": 9.68}, "how_its_cells_were_made": "The learned potential PET-MAD-S 1.6 cooled 6 melts of about 99 atoms (starting temperature 3100 to 3700 K) at 68 to 82 K/ps, with its pressure corrected to DFT's, to 45% of their starting temperature, and then to 300 K in a few ps. VASP, in r²SCAN+rVV10 without spin, then relaxed each glass's atoms and volume at 0 K. Springs kept the hot anions from pairing. So fast a quench leaves more disorder than a real glass has, and the composition may really crystallise or unmix.", "cell": "Number 6 of 6. One cell's values scatter about the glass's.", "atoms_in_the_cell": {"Ga": 16, "In": 16, "O": 58, "Zn": 10}, "structure": {"method": "A learned potential's quench, last relaxed in r²SCAN+rVV10 by our DFT code.", "cubic_cell_side_angstrom": 10.843, "positions_angstrom": {"Ga": [[9.25, 3.58, 9.88], [10.14, 9.29, 5.28], [10.78, 7.51, 1.7], [4.19, 5.28, 10.22], [2.35, 2.06, 5.3], [6.79, 5.51, 4.28], [8.27, 9.0, 0.07], [3.0, 8.59, 1.85], [5.93, 6.61, 1.35], [7.29, 8.13, 8.31], [0.99, 4.54, 6.19], [2.31, 9.91, 4.68], [9.63, 6.29, 4.79], [5.43, 2.79, 5.7], [0.75, 2.15, 8.66], [8.69, 6.31, 10.18]], "In": [[7.49, 2.49, 3.48], [9.18, 0.39, 8.32], [4.65, 3.55, 2.19], [5.41, 5.66, 7.48], [3.65, 0.94, 0.0], [5.47, 10.54, 8.21], [0.8, 5.44, 9.52], [7.51, 10.69, 5.56], [2.96, 8.09, 9.59], [3.3, 2.9, 7.92], [9.55, 4.75, 1.96], [4.9, 0.16, 3.27], [9.98, 0.41, 2.99], [7.34, 1.06, 0.53], [6.4, 2.54, 8.51], [0.25, 10.32, 0.03]], "O": [[0.14, 3.13, 10.23], [5.91, 1.8, 2.09], [8.36, 4.63, 0.29], [6.6, 3.87, 6.82], [6.46, 6.92, 3.08], [0.89, 3.08, 5.02], [8.0, 2.3, 9.72], [3.48, 9.03, 3.59], [6.47, 9.23, 9.6], [9.89, 9.04, 1.23], [8.85, 9.63, 3.94], [10.43, 6.34, 0.28], [2.09, 5.9, 5.82], [1.91, 1.46, 7.01], [0.45, 0.16, 8.91], [3.58, 10.06, 9.01], [8.91, 10.71, 10.33], [3.15, 2.42, 1.38], [7.25, 0.73, 7.54], [0.54, 10.35, 4.4], [1.43, 4.02, 7.94], [1.64, 7.35, 2.29], [9.96, 2.27, 7.71], [6.14, 1.34, 4.78], [0.62, 4.14, 2.15], [5.41, 4.95, 0.71], [2.44, 1.96, 9.56], [10.01, 4.81, 5.93], [9.74, 6.63, 2.99], [4.86, 1.65, 7.28], [5.14, 6.28, 5.53], [6.15, 9.6, 4.25], [2.32, 9.24, 6.39], [5.8, 3.91, 4.1], [8.94, 1.44, 4.7], [4.4, 6.7, 9.02], [0.63, 0.78, 1.58], [10.65, 7.6, 5.6], [9.55, 5.13, 8.82], [8.88, 8.06, 9.33], [4.16, 10.33, 1.4], [6.3, 8.94, 6.92], [8.25, 4.43, 3.55], [1.38, 7.23, 8.59], [9.18, 9.91, 6.69], [2.47, 5.38, 10.77], [7.91, 6.4, 5.49], [7.12, 9.84, 1.39], [3.64, 3.42, 5.75], [8.73, 1.78, 1.93], [4.43, 7.69, 0.89], [7.48, 7.24, 0.52], [3.6, 5.16, 2.9], [4.77, 4.07, 8.87], [7.18, 6.29, 8.33], [1.98, 9.11, 0.29], [3.18, 0.73, 4.4], [5.6, 1.11, 10.02]], "Zn": [[7.46, 8.67, 3.0], [1.47, 7.5, 6.68], [3.54, 5.37, 4.73], [8.46, 5.29, 7.13], [2.01, 5.44, 1.91], [9.97, 2.58, 5.8], [1.2, 2.61, 1.16], [2.06, 10.53, 7.8], [5.49, 9.29, 0.4], [5.5, 8.13, 5.23]]}}, "density": {"method": "The volume that VASP's r²SCAN+rVV10 gave after the learned potential's quench.", "known_error": "It was 4% from the measured density (root mean square) in 45 oxide glasses and dense films.", "g_per_cm3": 5.91}, "thermal_conductivity": {"method": "Calculated by the harmonic theory of Allen and Feldman, in r²SCAN+rVV10 without spin, by our plane-wave PAW DFT code. That relaxed the cell's atoms again at its volume, to 0.003 eV/Å, and found its force constants by perturbation theory, at 500 eV and Γ. They were interpolated to 4×4×4 wavevectors, with the long-ranged forces of the Born charges. A mode's diffusivity sums its couplings to the others by the heat flux, and we gave that sum's delta function a Gaussian's standard deviation of 1 meV, which is four spacings of the lower half of the modes. The modes have Bose–Einstein statistics, and the structure is frozen at every temperature. Anharmonicity, the long free paths of sound waves, any electrons' heat and a film's interfaces are left out.", "known_error": "It usually reads low, and it failed its check on films. For about 55 bulk oxide glasses at room temperature, it gave a median 0.8 of the measured value, and 0.65 to 1.1 for eight in ten. About a quarter of those were measured as diffusivities, which we multiplied by our own heat capacities. For 19 oxide and nitride films the median was 0.8 too, but that range was 0.5 to 1.6, and it predicted the changes between one laboratory's films no better than assuming none. In–Zn and In–Ga–Zn oxides read 0.45 to 0.75, and no oxide of Hf or Zr could be checked. Other temperatures are nearly unchecked, and the cold values can be much lower still, as Si₃N₄'s was at 100 K.", "at_300_k_w_per_m_k": 0.739, "along_x_y_and_z_at_300_k_w_per_m_k": [0.769, 0.705, 0.742], "by_temperature_w_per_m_k": {"100 K": 0.422, "150 K": 0.548, "200 K": 0.636, "250 K": 0.697, "300 K": 0.739, "400 K": 0.79, "500 K": 0.818, "600 K": 0.834}}, "dielectric_response": {"method": "Perturbation theory in r²SCAN+rVV10 by our DFT code, on a shifted 2×2×2 mesh, with the ions' part from the harmonic modes at Γ. One soft mode can dominate that part in a cell.", "known_error": "These weren't themselves checked against measurements. In 356 oxide cells both constants were a median 2% above those of a method in VASP, whose static constant erred by about 25% against measured oxides. That one was 1.6 to 1.8 times too high for five of nine films with much La or Zr, and only 0.4 to 0.6 of the four highest measured constants, those of Nb₂O₅, SrTa₂O₆, LaLuO₃ and a bismuth borate.", "electronic_dielectric_constant": 4.0, "static_dielectric_constant": 12.2, "mean_born_charges_e": {"Ga": 2.9, "In": 3.16, "O": -2.04, "Zn": 2.16}}, "run_times": ["r²SCAN+rVV10 relaxation, perturbation theory with a field and Allen–Feldman sums in our DFT code (100 atoms): 820 s on 16 vCPUs (AMD EPYC)."]}